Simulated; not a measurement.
{"formula": "TiRhAs", "space_group": "Pnma", "property": "phonon-limited electrical resistivity", "method": {"name": "An attempt at harmonic phonons and their coupling to the electrons by linear response in r²SCAN, without spin–orbit coupling, and then at the Boltzmann equation, whose result our own script scales to the converged plasma energy", "program": "dft", "known_error": "In our tests it gave 0.35 to 1.6 times the measured resistivities of 37 compounds, and typically 0.85 times. Those runs had passed the checks that this one failed."}, "notes": ["The DFT code relaxed the crystal again in r²SCAN, where its volume is the same. Linear response gave its harmonic phonons and their coupling to the electrons, on a mesh that stands for a supercell 11 Å wide. The electrons' smearing of 0.4 eV, with which the phonons were calculated, can hide a weak charge-density wave. For the sums over the Fermi surface, the phonons and their coupling were interpolated onto a much denser mesh.", "The remaining notes are on the crystal's structure and ground state.", "A real form can lie above another if it is made at high pressure or temperature. DFT can also misrank two forms, as r²SCAN puts rutile above anatase, and hcp Co above bcc."], "caution": "Some of these results are doubtful; see the notes after them.", "values": {"resistivity_300K_microohm_cm": null}, "structure": {"cell": {"a": 6.363, "b": 3.811, "c": 7.392}, "sites": [["Ti", "4c", 0.0318, 0.25, 0.1821], ["Rh", "4c", 0.1427, 0.25, 0.5643], ["As", "4c", 0.2485, 0.25, 0.8783]], "relaxed_in": "r²SCAN", "starting_structure": "a measured one from the Crystallography Open Database"}, "ground_state": {"method": "r²SCAN", "program": "dft", "energy_above_hull_meV_per_atom": 53, "magnetic_order": "none"}, "notes_on_the_results": {"notes": ["No value is given. It is a semimetal or a poor metal, with a plasma energy of 0.9 eV in r²SCAN, whose few carriers depend too much on the functional and the mesh.", "The run's numbers follow all the same. They may be far off.", "By the Boltzmann equation, phonons give a perfect crystal 95.2 μΩ cm at 300 K, as the inverse of its mean conductivity. It is 83.7 along a, 101 along b and 103 along c.", "Carriers, in r²SCAN: a plasma energy of 0.93 eV, 0.11 states per eV per atom at the Fermi level, and a root mean square speed of 0.22 × 10⁶ m/s. The plasma energy is a root mean square over directions. It is 0.988 along a, 0.873 along b and 0.933 along c. The density of states is averaged over much less than 0.1 eV, and a mean over that range differs from it.", "Scattering: λ = 0.09, and λ_tr = 0.09 with each collision counted by how much it turns the current. Half of λ_tr comes from phonons under 19.8 meV. The lifetime, by Drude's formula, is 59.1 fs.", "In μΩ cm, the resistivity is 1207 λ_tr over the square of the plasma energy in eV, times 0.94 for how fully 300 K excites the phonons, and times 0.82 for the rest: the current favours the states that scatter least, and the bands change within kT of the Fermi level. With only the temperature and the phonons' excitation changed, as in Ziman's formula, it rises by 0.371% per K at 300 K, and falls to 13.0 μΩ cm at 77 K, where that formula errs high. Half of the resistivity at 77 K comes from phonons under 16.1 meV.", "The mean free path, weighted by the current, is 16.0 nm. A square wire 8 nm wide along a, the best of three directions at right angles, would have 239 μΩ cm, if its walls scatter every electron diffusely. Wires in other directions may differ: in our two tests on cubic metals, they gave up to 7% more in NiAl, and about twice as much in ReO₃.", "By Drude's formula, the resistivity is scaled from the plasma energy on the Fermi surface's mesh to the converged one. The mean free path isn't scaled, and its change with the mesh isn't given. With an eighth of the points on the mesh for the Fermi surface, the resistivity comes out 1% higher, and changes by up to 10% along single directions, and the wire's differs by 22%. That is usually mostly the coarser mesh's own error, and no error bar. The full mesh's density of states is within 3% of the converged one. The phonons' own mesh wasn't refined. At q = (0, 0, 0.5), q = (0, 0.5, 0), q = (0, 0.5, 0.5), q = (0.5, 0, 0.5), q = (0.5, 0.5, 0) and q = (0.5, 0.5, 0.5) in the reciprocal axes of the cell that is given, where a distortion would double the primitive cell, the phonons are merely interpolated, so an instability there could be missed.", "The remaining notes are on the crystal's structure and ground state.", "The crystal lies 53 meV per atom above another structure of this formula, one from OQMD in space group F-43m.", "The ground state's bands, in r²SCAN, touch or overlap only slightly, and that functional can close a real gap."]}, "run_times": {"this_property": ["r²SCAN single point, 2 runs (12 atoms): 8 s (54 k-points) and 29 s (500 k-points) on 4 vCPUs (Intel Xeon 6975P-C).", "r²SCAN relaxation (12 atoms, 224 k-points, 2 steps): 22 s on 4 vCPUs (Intel Xeon 6975P-C).", "r²SCAN DFPT electron–phonon coupling with its ground state, Boltzmann resistivity and Eliashberg equations (12 atoms, 324 k-points, 12-point q-mesh, 6,144-point fine k- and q-mesh): 3.8 h on 60 vCPUs (Intel Xeon).", "Together these used 228 vCPU-hours."]}}